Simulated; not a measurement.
{"formula": "Sr2GeSe2S2", "space_group": "P2_1/m", "property": "relaxed structure and formation energy", "method": {"name": "r²SCAN+rVV10", "program": "dft"}, "notes": ["A learned potential took the relaxation's first steps, and DFT finished it. No distortion of lower symmetry was looked for, except any that an order of spins or orbitals brings, so the crystal may be unstable against one.", "The hull is built from a list of measured and predicted phases of these elements, in the same method. Most of those were relaxed by a learned potential and then loosely by DFT, which in a few left the potential's cell as it was.", "A label such as Sr1 counts that element's sites, in the structure's order.", "Our list of phases has no other structure of this formula, so none was compared.", "The gap in r²SCAN+rVV10 is typically 20 to 30% too narrow, by our tests."], "values": {"formation_energy_eV_per_atom": -1.595, "energy_above_hull_meV_per_atom": 0, "cohesive_energy_eV_per_atom": 4.38, "band_gap_eV": 2.01, "gap_is_direct": false, "least_direct_gap_eV": 2.06, "density_g_per_cm3": 4.26, "volume_Å3_per_atom": 26.17, "magnetic_order": "none", "dimensions_of_bonding": 3, "is_polar": false, "nearest_neighbours_Å": {"Ge–S": 2.21, "Ge–Se": 2.33, "Sr–S": 3.04}, "neighbours": {"Sr1": "4 S (2 at 3.04 and 2 at 3.12 Å) and 4 Se (1 at 3.14, 1 at 3.18 and 2 at 3.55 Å) [1 more Se at 4.11 Å]", "Sr2": "4 S (2 at 3.04 and 2 at 3.10 Å) and 4 Se (1 at 3.15, 1 at 3.20 and 2 at 3.54 Å)", "Ge": "2 S at 2.21 Å and 2 Se at 2.33 and 2.34 Å [GeS₂Se₂ tetrahedron, angles 100 to 119°]", "Se1": "1 Ge at 2.34 Å and 4 Sr (1 at 3.14, 1 at 3.15 and 2 at 3.54 Å)", "Se2": "1 Ge at 2.33 Å and 4 Sr (1 at 3.18, 1 at 3.20 and 2 at 3.55 Å)", "S": "1 Ge at 2.21 Å and 4 Sr (2 at 3.04, 1 at 3.10 and 1 at 3.12 Å)"}, "shortest_distances_of_other_pairs_Å": {"Sr–Ge": 3.61}, "lowest_mixture_of_other_formulas": [{"formula": "Sr2GeS4", "space_group": "P2_1/m", "share_of_atoms": 0.5, "formation_energy_eV_per_atom": -1.655, "structure_is_from": "the Materials Project"}, {"formula": "Sr2GeSe4", "space_group": "Ama2", "share_of_atoms": 0.5, "formation_energy_eV_per_atom": -1.513, "structure_is_from": "the Materials Project"}], "energy_above_that_mixture_meV_per_atom": -11}, "structure": {"cell": {"a": 6.89, "b": 6.706, "c": 8.326, "beta": 107.73}, "sites": [["Sr", "2e", 0.2238, 0.25, 0.0563], ["Sr", "2e", 0.238, 0.25, 0.558], ["Ge", "2e", 0.7744, 0.25, 0.196], ["Se", "2e", 0.5908, 0.25, 0.3908], ["Se", "2e", 0.5983, 0.25, 0.9079], ["S", "4f", 0.0096, 0.0029, 0.7471]], "relaxed_in": "r²SCAN+rVV10", "before_relaxation": {"source": "a guess, made by putting other elements into another crystal's structure, and relaxing or resizing it with learned potentials", "space_group": "P2_1/m", "cell": {"a": 6.932, "b": 6.759, "c": 8.346, "beta": 107.53}, "sites": [["Sr", "2e", 0.2215, 0.25, 0.0545], ["Sr", "2e", 0.2371, 0.25, 0.5573], ["Ge", "2e", 0.7725, 0.25, 0.1965], ["Se", "2e", 0.5869, 0.25, 0.3895], ["Se", "2e", 0.5996, 0.25, 0.9089], ["S", "4f", 0.0124, 0.0009, 0.7469]]}}, "notes_on_the_results": {"notes": ["Through its 4 Se and 4 S, Sr1 shares faces with 2 Sr, edges with 6 Sr and 4 Ge, and corners with 6 Sr. Through its 4 Se and 4 S, Sr2 shares faces with 2 Sr, edges with 6 Sr and 3 Ge, and corners with 6 Sr and 2 Ge. Through its 2 Se and 2 S, Ge shares edges with 7 Sr, and corners with 2 Sr.", "The formation energy is relative to fcc Sr (ferromagnetic in r²SCAN+rVV10, unlike the real metal; the moments lower that metal by about 8 meV per Sr atom), diamond Ge, trigonal Se and orthorhombic S₈.", "The relaxed crystal is itself among the listed phases, one built by analogy with a form of Ba₂GeSe₂S₂.", "No moments survive from a start with parallel spins.", "The band gap is indirect, from Γ to the zone-boundary point k = (0.5, 0, 0). The least direct gap lies at Γ. Here k is in the reciprocal axes of the conventional cell."], "on_the_method": {"known_error": "On compounds with a large volume per atom in our tests, it missed measured formation enthalpies by 0.06 eV per atom and volumes by 1.7% on average. Its competing phases and elements may have used any of our builds. Put on one zero, their energies agreed within 0.13 meV per atom in nine of ten, but about one magnetic run in fifty ended in another state."}}, "run_times": {"relaxation_and_ground_state": ["The learned potential PET-MAD, first guess at the structure, which DFT may not use (14 atoms): 16 s on 4 vCPUs (Intel Xeon).", "r²SCAN+rVV10 single point (14 atoms, 24 k-points, spin-polarised): 16 s on 4 vCPUs (AMD EPYC).", "r²SCAN+rVV10 single point (14 atoms, 96 k-points): 9 s on 16 vCPUs (AMD EPYC).", "r²SCAN+rVV10 relaxation (14 atoms, 24 k-points, 6 steps): 13 s on 16 vCPUs (AMD EPYC).", "r²SCAN+rVV10 single point with band energies (14 atoms, 24 k-points, bands at 84 k-points): 14 s on 16 vCPUs (AMD EPYC).", "r²SCAN+rVV10 single point with band energies, 2 runs (14 atoms, 24 k-points): 11 s (bands at 10 k-points) and 19 s (bands at 20 k-points) on 4 vCPUs (AMD EPYC).", "Together these used 14 vCPU-minutes."]}}